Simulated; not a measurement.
{"formula": "Cs2K3NaCl6", "space_group": "C2/m", "property": "band gap", "method": {"name": "HSE06, without phonons or spin–orbit coupling, but for the values that name the coupling", "program": "dft"}, "notes": ["Coordinates of k are in the reciprocal axes of the conventional cell."], "structure": {"cell": {"a": 7.938, "b": 13.611, "c": 7.734, "beta": 109.9}, "sites": [["Cs", "4g", 0, 0.167, 0], ["K", "2c", 0, 0, 0.5], ["K", "4h", 0, 0.3308, 0.5], ["Na", "2b", 0, 0.5, 0], ["Cl", "4i", 0.2957, 0, 0.2456], ["Cl", "8j", 0.2414, 0.3481, 0.2653]], "relaxed_in": "r²SCAN+rVV10", "starting_structure": "a calculated one from the Alexandria database"}, "values": {"band_gap_eV": 6.25, "gap_type": "direct", "valence_top_at": "Γ", "conduction_bottom_at": "Γ", "least_direct_gap_eV": 6.25, "band_gap_with_spin_orbit_eV": 6.23}, "ground_state": {"method": "r²SCAN+rVV10", "program": "dft", "energy_above_hull_meV_per_atom": 58, "band_gap_eV": 5.46, "magnetic_order": "none"}, "notes_on_the_results": {"notes": ["The valence bands are as high at a point near k = (0.15, 0.45, 0.12), to within 0.01 eV.", "The gap with spin–orbit coupling is HSE06's, less the 0.02 eV that the coupling takes from the gap in r²SCAN on this structure."], "on_the_method": {"known_error": "In our tests on 19 halides to which it gave over 6 eV, HSE06 was 2 eV narrower than the measured gap on average."}}, "run_times": {"this_property": ["HSE06 single point with band energies (12 atoms, 18 k-points, bands at 5 k-points): 17 s on 16 vCPUs (Intel Xeon).", "r²SCAN single point, 2 runs (12 atoms): 5 s (3×3×3 k-mesh) and 28 s (96 k-points) on 4 vCPUs (Intel Xeon).", "r²SCAN single point with band energies (12 atoms, 3×3×3 k-mesh, bands at 80 k-points): 6 s on 16 vCPUs (AMD EPYC).", "r²SCAN single point with band energies, 2 runs (12 atoms, 3×3×3 k-mesh): 9 s (bands at 20 k-points) and 16 s (bands at 15 k-points) on 4 vCPUs (Intel Xeon).", "r²SCAN+SOC single point with band energies (12 atoms, 3×3×3 k-mesh, with a search for the band edges over many further k-points): 11 s on 16 vCPUs (Intel Xeon).", "Together these used 13 vCPU-minutes.", "Of these, the runs added for a study of the band edges with spin–orbit coupling (methods run: r²SCAN, r²SCAN+SOC) used 8.4 vCPU-minutes.", "A calculation may also rest on runs that weren't added for it."]}}